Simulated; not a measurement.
{"material": "Pb(001) on Ni₂Si(210) (Co₂Si structure)", "family": "metal films on silicides and a germanide", "design": {"metal": "Pb(001)", "substrate": "Ni2Si(210)"}, "interface": "Pb(001) on Ni₂Si(210) (Co₂Si structure)", "metal_structure": "fcc", "model": "A clean film on a clean face, at 0 K. It is strained to a common cell with at least six of its atoms to a layer, and never to a smaller one or a multiple of that, even where the two lattices match, so it usually meets the face at many different sites. The work of adhesion is the work to part them, or twice the metal's surface energy if that is less. The contact angle follows from it by the Young–Dupré equation.", "method": "r²SCAN+rVV10 with PAW at 450 eV, in the DFT code. The learned potential PET-MAD searched for the face's reconstruction and the film's placing, and DFT relaxed the lowest that it found, with the ceramic's lower half held and the film's outer layers rigid. There is no dipole correction. Each material's crystal and surface energy, and an insulator's band edges, were calculated once beforehand, and aren't among this design's timed runs.", "check_against_measurements": {"summary": "No measurement of wetting was found for these crystals, so the values are unchecked. On insulating oxides and halides, the same method's changes were 0.73 J/m² off, against 0.84 for predicting none.", "properties": {}}, "caution": "Some of these results are doubtful; see the notes after them.", "work_of_adhesion_J_per_m2": 0.93, "work_to_part_J_per_m2": 1.6, "work_to_part_before_sides_relax_J_per_m2": 1.95, "work_to_part_by_PET_MAD_J_per_m2": 1.3, "given_back_as_sides_relax_J_per_m2": {"film": 0.22, "ceramic": 0.13}, "contact_angle_degrees": 0, "metal_surface_energy_J_per_m2": 0.47, "ceramic_surface_energy_mean_of_both_faces_J_per_m2": 2.19, "first_layer_above_highest_ceramic_atom_angstrom": 2.15, "first_layer_to_nearest_ceramic_atom": {"Pb–Si": {"least_angstrom": 2.87, "mean_angstrom": 3.19, "film_atoms": 10, "film_atoms_near_the_least": 5, "near_means_within_angstrom": 0.35}, "Pb–Ni": {"least_angstrom": 2.55, "mean_angstrom": 2.69, "film_atoms": 10, "film_atoms_near_the_least": 10, "near_means_within_angstrom": 0.35}}, "in_the_top_angstrom_of_a_cell_of_the_bare_face": "4 Si and 8 Ni", "area_angstrom2": 124.1, "film_principal_strains": [0.0127, -0.0013], "angle_as_laid_between_film_shortest_in_plane_bond_and_face_shortest_repeat_degrees": 0.0, "k_mesh": [4, 2, 1], "crystals": ["Ni₂Si is indexed in Pnma, with a = 4.908 Å, b = 3.693 Å, c = 6.997 Å, as DFT relaxed it. It started from the Crystallography Open Database's entry 2310985, which PET-MAD relaxed first."], "structure_relaxed_by_PET_MAD": {"cell_angstrom": [[0.0, 6.997, 0.0], [-17.737, 0.0, 0.0], [0.0, 0.0, 29.809]], "elements": ["Si", "Si", "Si", "Si", "Ni", "Ni", "Ni", "Ni", "Ni", "Ni", "Ni", "Ni", "Ni", "Ni", "Ni", "Ni", "Ni", "Ni", "Ni", "Ni", "Si", "Si", "Si", "Si", "Si", "Si", "Si", "Si", "Ni", "Ni", "Ni", "Ni", "Ni", "Ni", "Ni", "Ni", "Ni", "Ni", "Ni", "Ni", "Ni", "Ni", "Ni", "Ni", "Si", "Si", "Si", "Si", "Si", "Si", "Si", "Si", "Ni", "Ni", "Ni", "Ni", "Ni", "Ni", "Ni", "Ni", "Ni", "Ni", "Ni", "Ni", "Ni", "Ni", "Ni", "Ni", "Si", "Si", "Si", "Si", "Si", "Si", "Si", "Si", "Ni", "Ni", "Ni", "Ni", "Ni", "Ni", "Ni", "Ni", "Ni", "Ni", "Ni", "Ni", "Ni", "Ni", "Ni", "Ni", "Si", "Si", "Si", "Si", "Si", "Si", "Si", "Si", "Ni", "Ni", "Ni", "Ni", "Ni", "Ni", "Ni", "Ni", "Ni", "Ni", "Ni", "Ni", "Ni", "Ni", "Ni", "Ni", "Si", "Si", "Si", "Si", "Pb", "Pb", "Pb", "Pb", "Pb", "Pb", "Pb", "Pb", "Pb", "Pb", "Pb", "Pb", "Pb", "Pb", "Pb", "Pb", "Pb", "Pb", "Pb", "Pb", "Pb", "Pb", "Pb", "Pb", "Pb", "Pb", "Pb", "Pb", "Pb", "Pb", "Pb", "Pb", "Pb", "Pb", "Pb", "Pb", "Pb", "Pb", "Pb", "Pb"], "positions_angstrom": [[-1.596, 4.337, 5.5], [-10.465, 4.337, 5.5], [-6.028, 6.163, 5.505], [-14.896, 6.163, 5.505], [-3.772, 5.594, 5.677], [-12.64, 5.594, 5.677], [-8.207, 4.902, 5.678], [-17.076, 4.902, 5.678], [-5.788, 3.937, 5.796], [-14.657, 3.937, 5.796], [-1.353, 6.564, 5.795], [-10.222, 6.564, 5.795], [-3.391, 3.1, 6.119], [-12.26, 3.1, 6.119], [-7.825, 0.4, 6.119], [-16.694, 0.4, 6.119], [-5.504, 1.392, 6.186], [-14.372, 1.392, 6.186], [-1.068, 2.112, 6.185], [-9.936, 2.112, 6.185], [-3.207, 0.841, 6.126], [-12.076, 0.841, 6.126], [-7.64, 2.659, 6.125], [-16.509, 2.659, 6.125], [-4.586, 4.32, 7.607], [-13.454, 4.32, 7.607], [-0.152, 6.175, 7.606], [-9.021, 6.175, 7.606], [-2.364, 4.958, 7.647], [-11.232, 4.958, 7.647], [-6.799, 5.538, 7.648], [-15.668, 5.538, 7.648], [-0.03, 3.887, 7.784], [-8.898, 3.887, 7.784], [-4.464, 6.609, 7.783], [-13.333, 6.609, 7.783], [-6.468, 3.054, 8.124], [-15.336, 3.054, 8.124], [-2.033, 0.445, 8.124], [-10.902, 0.445, 8.124], [-8.604, 1.446, 8.273], [-17.473, 1.446, 8.273], [-4.169, 2.053, 8.274], [-13.038, 2.053, 8.274], [-6.369, 0.784, 8.234], [-15.237, 0.784, 8.234], [-1.935, 2.716, 8.233], [-10.803, 2.716, 8.233], [-7.666, 4.295, 9.642], [-16.535, 4.295, 9.642], [-3.232, 6.2, 9.642], [-12.101, 6.2, 9.642], [-5.446, 4.945, 9.647], [-14.315, 4.945, 9.647], [-1.012, 5.55, 9.647], [-9.88, 5.55, 9.647], [-3.131, 3.918, 9.795], [-12.0, 3.918, 9.795], [-7.565, 6.577, 9.795], [-16.434, 6.577, 9.795], [-0.701, 3.085, 10.154], [-9.569, 3.08, 10.142], [-5.133, 0.416, 10.146], [-14.003, 0.417, 10.135], [-2.837, 1.449, 10.338], [-11.72, 1.443, 10.35], [-7.276, 2.051, 10.336], [-16.143, 2.052, 10.339], [-0.607, 0.788, 10.29], [-9.485, 0.787, 10.277], [-5.041, 2.711, 10.288], [-13.914, 2.713, 10.281], [-6.304, 6.209, 11.737], [-15.163, 6.223, 11.732], [-1.868, 4.277, 11.768], [-10.729, 4.276, 11.735], [-4.075, 5.514, 11.664], [-12.962, 5.549, 11.695], [-8.523, 4.954, 11.67], [-17.394, 4.975, 11.681], [-6.216, 3.928, 11.847], [-15.079, 3.937, 11.848], [-1.777, 6.56, 11.858], [-10.651, 6.562, 11.841], [-3.766, 3.077, 12.212], [-12.624, 3.076, 12.191], [-8.206, 0.41, 12.184], [-17.049, 0.44, 12.201], [-1.405, 2.014, 12.322], [-10.279, 2.014, 12.303], [-5.855, 1.482, 12.305], [-14.682, 1.48, 12.293], [-3.622, 0.782, 12.439], [-12.491, 0.765, 12.504], [-8.061, 2.719, 12.459], [-16.941, 2.736, 12.448], [-0.545, 6.278, 13.795], [-9.453, 6.264, 13.814], [-5.03, 4.215, 13.825], [-13.842, 4.243, 13.799], [-7.222, 5.452, 13.769], [-16.074, 5.489, 13.741], [-2.808, 5.009, 13.81], [-11.612, 5.038, 13.751], [-0.476, 3.988, 13.888], [-9.32, 3.982, 13.913], [-4.942, 6.504, 13.792], [-13.73, 6.502, 14.013], [-6.869, 2.997, 14.41], [-15.716, 3.056, 14.327], [-2.433, 0.447, 14.385], [-11.293, 0.502, 14.422], [-4.544, 1.976, 14.379], [-13.419, 2.013, 14.385], [-0.092, 1.498, 14.43], [-8.984, 1.49, 14.35], [-2.385, 2.76, 14.262], [-11.228, 2.8, 14.246], [-6.828, 0.697, 14.256], [-15.652, 0.726, 14.219], [-30.115, 8.762, 16.833], [-26.509, 8.441, 16.9], [-23.028, 9.525, 16.808], [-19.266, 8.418, 16.834], [-33.66, 8.97, 16.797], [-29.698, 12.512, 16.366], [-25.813, 11.72, 16.296], [-22.053, 13.249, 16.296], [-19.026, 11.854, 16.378], [-33.16, 12.332, 16.361], [-31.655, 10.651, 19.267], [-28.172, 10.55, 18.94], [-24.7, 10.543, 19.353], [-20.968, 10.678, 19.1], [-17.497, 10.47, 19.343], [-31.698, 7.053, 19.22], [-28.152, 6.918, 19.295], [-24.401, 6.984, 18.949], [-20.994, 7.145, 19.387], [-17.4, 6.827, 19.15], [-29.921, 8.78, 21.832], [-26.374, 8.78, 21.832], [-22.826, 8.78, 21.832], [-19.279, 8.78, 21.832], [-33.469, 8.78, 21.832], [-29.921, 12.279, 21.832], [-26.374, 12.279, 21.832], [-22.826, 12.279, 21.832], [-19.279, 12.279, 21.832], [-33.469, 12.279, 21.832], [-31.695, 10.53, 24.309], [-28.148, 10.53, 24.309], [-24.6, 10.53, 24.309], [-21.053, 10.53, 24.309], [-17.505, 10.53, 24.309], [-31.695, 7.031, 24.309], [-28.148, 7.031, 24.309], [-24.6, 7.031, 24.309], [-21.053, 7.031, 24.309], [-17.505, 7.031, 24.309]]}, "structure_relaxed_by_DFT": {"cell_angstrom": [[0.0, 6.997, 0.0], [-17.737, 0.0, 0.0], [0.0, 0.0, 29.809]], "elements": ["Si", "Si", "Si", "Si", "Ni", "Ni", "Ni", "Ni", "Ni", "Ni", "Ni", "Ni", "Ni", "Ni", "Ni", "Ni", "Ni", "Ni", "Ni", "Ni", "Si", "Si", "Si", "Si", "Si", "Si", "Si", "Si", "Ni", "Ni", "Ni", "Ni", "Ni", "Ni", "Ni", "Ni", "Ni", "Ni", "Ni", "Ni", "Ni", "Ni", "Ni", "Ni", "Si", "Si", "Si", "Si", "Si", "Si", "Si", "Si", "Ni", "Ni", "Ni", "Ni", "Ni", "Ni", "Ni", "Ni", "Ni", "Ni", "Ni", "Ni", "Ni", "Ni", "Ni", "Ni", "Si", "Si", "Si", "Si", "Si", "Si", "Si", "Si", "Ni", "Ni", "Ni", "Ni", "Ni", "Ni", "Ni", "Ni", "Ni", "Ni", "Ni", "Ni", "Ni", "Ni", "Ni", "Ni", "Si", "Si", "Si", "Si", "Si", "Si", "Si", "Si", "Ni", "Ni", "Ni", "Ni", "Ni", "Ni", "Ni", "Ni", "Ni", "Ni", "Ni", "Ni", "Ni", "Ni", "Ni", "Ni", "Si", "Si", "Si", "Si", "Pb", "Pb", "Pb", "Pb", "Pb", "Pb", "Pb", "Pb", "Pb", "Pb", "Pb", "Pb", "Pb", "Pb", "Pb", "Pb", "Pb", "Pb", "Pb", "Pb", "Pb", "Pb", "Pb", "Pb", "Pb", "Pb", "Pb", "Pb", "Pb", "Pb", "Pb", "Pb", "Pb", "Pb", "Pb", "Pb", "Pb", "Pb", "Pb", "Pb"], "positions_angstrom": [[-1.596, 4.337, 5.5], [-10.465, 4.337, 5.5], [-6.028, 6.163, 5.505], [-14.896, 6.163, 5.505], [-3.772, 5.594, 5.677], [-12.64, 5.594, 5.677], [-8.207, 4.902, 5.678], [-17.076, 4.902, 5.678], [-5.788, 3.937, 5.796], [-14.657, 3.937, 5.796], [-1.353, 6.564, 5.795], [-10.222, 6.564, 5.795], [-3.391, 3.1, 6.119], [-12.26, 3.1, 6.119], [-7.825, 0.4, 6.119], [-16.694, 0.4, 6.119], [-5.504, 1.392, 6.186], [-14.372, 1.392, 6.186], [-1.068, 2.112, 6.185], [-9.936, 2.112, 6.185], [-3.207, 0.841, 6.126], [-12.076, 0.841, 6.126], [-7.64, 2.659, 6.125], [-16.509, 2.659, 6.125], [-4.586, 4.32, 7.607], [-13.454, 4.32, 7.607], [-0.152, 6.175, 7.606], [-9.021, 6.175, 7.606], [-2.364, 4.958, 7.647], [-11.232, 4.958, 7.647], [-6.799, 5.538, 7.648], [-15.668, 5.538, 7.648], [-0.03, 3.887, 7.784], [-8.898, 3.887, 7.784], [-4.464, 6.609, 7.783], [-13.333, 6.609, 7.783], [-6.468, 3.054, 8.124], [-15.336, 3.054, 8.124], [-2.033, 0.445, 8.124], [-10.902, 0.445, 8.124], [-8.604, 1.446, 8.273], [-17.473, 1.446, 8.273], [-4.169, 2.053, 8.274], [-13.038, 2.053, 8.274], [-6.369, 0.784, 8.234], [-15.237, 0.784, 8.234], [-1.935, 2.716, 8.233], [-10.803, 2.716, 8.233], [-7.666, 4.295, 9.642], [-16.535, 4.295, 9.642], [-3.232, 6.2, 9.642], [-12.101, 6.2, 9.642], [-5.446, 4.945, 9.647], [-14.315, 4.945, 9.647], [-1.012, 5.55, 9.647], [-9.88, 5.55, 9.647], [-3.131, 3.918, 9.795], [-12.0, 3.918, 9.795], [-7.565, 6.577, 9.795], [-16.434, 6.577, 9.795], [-0.695, 3.078, 10.134], [-9.559, 3.075, 10.119], [-5.122, 0.423, 10.123], [-13.996, 0.423, 10.116], [-2.804, 1.424, 10.335], [-11.689, 1.423, 10.347], [-7.243, 2.072, 10.328], [-16.117, 2.078, 10.342], [-0.557, 0.801, 10.331], [-9.438, 0.801, 10.309], [-4.992, 2.699, 10.321], [-13.867, 2.7, 10.318], [-6.286, 6.2, 11.694], [-15.169, 6.199, 11.676], [-1.857, 4.288, 11.723], [-10.728, 4.303, 11.674], [-4.056, 5.551, 11.666], [-12.952, 5.599, 11.708], [-8.511, 4.915, 11.685], [-17.371, 4.93, 11.685], [-6.196, 3.921, 11.833], [-15.058, 3.924, 11.855], [-1.755, 6.566, 11.854], [-10.631, 6.582, 11.837], [-3.73, 3.091, 12.211], [-12.588, 3.105, 12.192], [-8.169, 0.391, 12.182], [-17.015, 0.415, 12.208], [-1.364, 2.05, 12.324], [-10.234, 2.061, 12.292], [-5.807, 1.45, 12.293], [-14.642, 1.438, 12.286], [-3.571, 0.811, 12.46], [-12.437, 0.805, 12.52], [-8.011, 2.69, 12.469], [-16.887, 2.692, 12.484], [-0.539, 6.246, 13.768], [-9.455, 6.225, 13.78], [-5.023, 4.252, 13.776], [-13.834, 4.284, 13.774], [-7.179, 5.514, 13.735], [-16.026, 5.547, 13.733], [-2.766, 4.96, 13.776], [-11.559, 4.987, 13.726], [-0.427, 3.975, 13.889], [-9.255, 3.968, 13.935], [-4.891, 6.527, 13.799], [-13.669, 6.52, 14.019], [-6.835, 3.023, 14.397], [-15.681, 3.09, 14.347], [-2.408, 0.418, 14.388], [-11.256, 0.49, 14.431], [-4.495, 2.029, 14.365], [-13.364, 2.062, 14.353], [-0.04, 1.453, 14.415], [-8.929, 1.436, 14.313], [-2.307, 2.73, 14.313], [-11.141, 2.775, 14.28], [-6.742, 0.737, 14.282], [-15.561, 0.768, 14.267], [-30.176, 8.717, 16.826], [-26.616, 8.512, 16.856], [-23.057, 9.461, 16.807], [-19.244, 8.404, 16.841], [-33.686, 8.988, 16.829], [-29.614, 12.488, 16.348], [-25.695, 11.787, 16.272], [-21.996, 13.211, 16.294], [-18.992, 11.827, 16.38], [-33.138, 12.323, 16.372], [-31.648, 10.551, 19.288], [-28.185, 10.648, 18.842], [-24.732, 10.588, 19.256], [-20.94, 10.651, 19.019], [-17.489, 10.555, 19.295], [-31.679, 6.949, 19.132], [-28.154, 6.982, 19.291], [-24.461, 7.039, 18.865], [-21.048, 7.118, 19.3], [-17.379, 6.921, 19.188], [-29.928, 8.776, 21.695], [-26.38, 8.776, 21.695], [-22.833, 8.776, 21.695], [-19.286, 8.776, 21.695], [-33.475, 8.776, 21.695], [-29.928, 12.274, 21.695], [-26.38, 12.274, 21.695], [-22.833, 12.274, 21.695], [-19.286, 12.274, 21.695], [-33.475, 12.274, 21.695], [-31.702, 10.525, 24.172], [-28.154, 10.525, 24.172], [-24.607, 10.525, 24.172], [-21.059, 10.525, 24.172], [-17.512, 10.525, 24.172], [-31.702, 7.027, 24.172], [-28.154, 7.027, 24.172], [-24.607, 7.027, 24.172], [-21.059, 7.027, 24.172], [-17.512, 7.027, 24.172]]}, "work_of_adhesion_is_capped": "The calculated work to part is larger than the metal's own work of cohesion, so the work of adhesion is the latter. The work to part is the interface's, and a margin of under about 0.1 J/m² doesn't settle which would break first.", "notes_on_the_results": {"warnings": ["The first layer's atoms have moved sideways against one another by 0.6 Å in rms, so that layer has turned or rearranged under the rest of the film, and the results are for that structure. In PET-MAD this placing takes 1.30 J/m² to part, against a median of 1.29 for all 16."]}, "run_times": ["search of a film's placings with PET-MAD (160 atoms): 138 s on 16 vCPUs (AMD EPYC).", "r²SCAN+rVV10 relaxation of a slab, 5 runs (40 to 160 atoms): 34 to 484 s each on 16 vCPUs (AMD EPYC)."]}